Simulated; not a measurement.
{"formula": "V2NiGa", "space_group": "Immm", "property": "altermagnetism and spin splitting", "method": {"name": "r²SCAN", "program": "dft", "known_error": "Its classing of a given order agreed with a second analysis for all 137 antiferromagnets in our tests, so it is as sure as the calculated order and structure."}, "notes": ["In the calculated order, spins are opposed in all of the V–V pairs at 2.51 Å and in none at 3.27 Å. The real crystal's pattern can be another.", "The remaining notes are on the crystal's structure and ground state.", "r²SCAN can give a metal moments that are too large, or that the real one lacks, and can choose the wrong order."], "structure": {"cell": {"a": 3.273, "b": 3.802, "c": 8.237}, "sites": [["V", "4i", 0, 0, 0.2457], ["Ni", "2b", 0, 0.5, 0.5], ["Ga", "2d", 0.5, 0, 0.5]], "relaxed_in": "r²SCAN", "starting_structure": "a calculated one from the Alexandria database"}, "values": {"is_altermagnet": false, "largest_spin_moment_within_a_sphere_μB": 1.15}, "ground_state": {"method": "r²SCAN", "program": "dft", "energy_above_hull_meV_per_atom": 1, "magnetic_order": "antiferromagnetic"}, "notes_on_the_results": {"notes": ["It isn't an altermagnet, since a translation takes one spin's atoms to the other's, which makes the two spins' bands the same at every k-point. None of the orders that were searched is one."]}}